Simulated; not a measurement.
{"material": "amorphous Si₀.₆Ho₀.₄O₁.₈ on Si", "family": "amorphous insulators on silicon, germanium and other cubic channels", "design": {"channel": "Si", "host": "Si", "guest": "Ho", "share": 0.4, "nitrogen": 0}, "what": "one periodic stack of amorphous Si₀.₆Ho₀.₄O₁.₈ and Si(001), with two interfaces", "formula": "Ho18O97Si115", "method": "A stack is periodic, with two abrupt interfaces on Si(001), and has no native oxide, interlayer, hydrogen or fixed charge. The insulator has just enough extra anions to take the electrons of the faces' cut bonds. The insulator was melted and quenched between the faces by the learned potential PET-MAD, with every mass set to 25 u, under restraints that keep the channel whole, its back bonds free of anions, the anions apart and the film unpolarised. Then r²SCAN relaxed it for up to about eight steps at one k-point, with the channel's inner planes held, and lined up the two sides by the potentials at their atoms. The insulator's edges are medians over 6 cells of the glass alone, which PET-MAD quenched and r²SCAN relaxed. They are from PBE0 with 1/ε∞ of exact exchange, in one snapshot of PET-MAD's zero-point and 300 K vibrations. The channel's edges are HSE06's at r²SCAN's lattice, with the valence edge raised as spin–orbit coupling raises r²SCAN's. The code is our DFT code, but for the channel's lattice and spin–orbit shift and the glass's ε∞, which are VASP's.", "check_against_measurements": {"summary": "This method failed its check, against internal photoemission from one group on 12 channels and photoemission from seven groups on silicon. Between channels, a change in the insulator's conduction edge over the channel's valence edge was 0.68 eV off (root mean square), where 0.5 was allowed and predicting no change gives 0.70. A change of insulator was 0.69 eV off for electrons, against 0.64, and 0.87 for holes, against 0.92. Without silica, both were about twice as far off as predicting no change. Against internal photoemission, the conduction edges of insulators other than silica lay 0.5 eV too low on silicon, on average, and 0.5 eV too high on germanium. Barriers for holes were 0.7 eV too high on average, and Al₂O₃'s and HfO₂'s on silicon 0.9 to 2.3 eV too high. Nine of the alloy channels weren't compared, SiGe among them. The channel's gap, which the barrier for electrons subtracts, is unchecked, as are the density, the permittivity and the bonds.", "properties": {}}, "known_limit": "Where our DFT code holds a lanthanide's 4f shell in the core, it uses pslibrary's PAW files with an added f projector. That projector was set by agreement with VASP, so a repeat in VASP isn't wholly independent.", "caveats": ["The potential feels no long-range field, and it sets where the ions near the interface end up, and so the interface's dipole. Melting eight pairs again in r²SCAN moved their mean barriers by up to 0.7 eV, and the standard errors leave that out.", "A stack has a gap if r²SCAN gives it over 0.3 eV at its one k-point. The others are averaged in, and the mean is unsound if they are the majority.", "The learned potential treated Ho as Y. DFT has Ho with its 4f shell in the core, so the edges leave out any 4f levels.", "By our own rule, a cell is partly crystallised if its cations' strongest Bragg peak is over half a perfect crystal's. Glassy ones have 0.15 to 0.4 of it, and some lie between.", "The hybrid's gaps of these glasses can miss those of real films by about 2 eV either way. Silica's is 9.9 eV against a measured 8.9 (Afanas'ev and Stesmans, 2000)."], "against_photoemission": "This very pair wasn't compared. In the check's Si₀.₆Hf₀.₄O₂ on Si, the insulator's conduction edge over the channel's valence edge is 0.28 eV above one group's measured value, and the barrier for holes is 1.22 eV above one group's measured value. In the check's SiO₂ on Si, the insulator's conduction edge over the channel's valence edge is 0.11 eV below the median of 3 series of measurements (whose values span 0.2 eV), and the barrier for holes is 1.13 eV above the median of 5 series of measurements (whose values span 0.5 eV). This design may miss by another amount.", "this_stack": {"electron_barrier_ev": 2.357, "hole_barrier_ev": 4.239, "r2scan_gap_at_one_k_point_ev": 1.26}, "mean_of_all_stacks": {"electron_barrier_ev": 2.069, "hole_barrier_ev": 4.528, "percent_with_a_gap": 100.0}, "partly_crystallised": false, "strongest_bragg_peak_of_the_cations": 0.18, "mean_atom_of_the_channel_faces": {"bonds_to_insulator_anions": 2.0, "bonds_to_insulator_cations": 0.0, "bonds_along_the_face": 0.0, "share_with_under_four_bonds": 0.0}, "largest_force_left_ev_angstrom": 0.245, "quench_ps": 13.8, "structure_from_learned_potential": {"lattice_angstrom": [[10.88, 0.0, 0.0], [0.0, 10.88, 0.0], [0.0, 0.0, 32.244]], "sites_fractional": [["Si", 0.9869, 0.9828, 0.4247], ["Si", 0.2774, 0.2666, 0.4242], ["Si", 0.0298, 0.5243, 0.4207], ["Si", 0.2322, 0.7306, 0.4174], ["Si", 0.5278, 0.0386, 0.4293], ["Si", 0.7231, 0.2578, 0.419], ["Si", 0.4723, 0.4848, 0.4162], ["Si", 0.7783, 0.7741, 0.4222], ["Si", 0.131, 0.3725, 0.3816], ["Si", 0.3812, 0.1247, 0.3817], ["Si", 0.1235, 0.8786, 0.3793], ["Si", 0.3678, 0.6242, 0.3749], ["Si", 0.6147, 0.3801, 0.3741], ["Si", 0.8751, 0.1328, 0.3845], ["Si", 0.6262, 0.8842, 0.3852], ["Si", 0.877, 0.6253, 0.3807], ["Si", 0.0008, 0.2504, 0.3396], ["Si", 0.2529, 0.0017, 0.3387], ["Si", 0.9997, 0.7513, 0.3373], ["Si", 0.2468, 0.4956, 0.3355], ["Si", 0.4961, 0.2465, 0.3355], ["Si", 0.7512, 0.0043, 0.3399], ["Si", 0.5037, 0.7554, 0.3395], ["Si", 0.7519, 0.5029, 0.3373], ["Si", 0.125, 0.125, 0.2952], ["Si", 0.375, 0.375, 0.2952], ["Si", 0.125, 0.625, 0.2952], ["Si", 0.375, 0.875, 0.2952], ["Si", 0.625, 0.125, 0.2952], ["Si", 0.875, 0.375, 0.2952], ["Si", 0.625, 0.625, 0.2952], ["Si", 0.875, 0.875, 0.2952], ["Si", 0.0, 0.0, 0.2531], ["Si", 0.25, 0.25, 0.2531], ["Si", 0.0, 0.5, 0.2531], ["Si", 0.25, 0.75, 0.2531], ["Si", 0.5, 0.0, 0.2531], ["Si", 0.75, 0.25, 0.2531], ["Si", 0.5, 0.5, 0.2531], ["Si", 0.75, 0.75, 0.2531], ["Si", 0.125, 0.375, 0.2109], ["Si", 0.375, 0.125, 0.2109], ["Si", 0.125, 0.875, 0.2109], ["Si", 0.375, 0.625, 0.2109], ["Si", 0.625, 0.375, 0.2109], ["Si", 0.875, 0.125, 0.2109], ["Si", 0.625, 0.875, 0.2109], ["Si", 0.875, 0.625, 0.2109], ["Si", 0.0, 0.25, 0.1687], ["Si", 0.25, 0.0, 0.1687], ["Si", 0.0, 0.75, 0.1687], ["Si", 0.25, 0.5, 0.1687], ["Si", 0.5, 0.25, 0.1687], ["Si", 0.75, 0.0, 0.1687], ["Si", 0.5, 0.75, 0.1687], ["Si", 0.75, 0.5, 0.1687], ["Si", 0.125, 0.125, 0.1265], ["Si", 0.375, 0.375, 0.1265], ["Si", 0.125, 0.625, 0.1265], ["Si", 0.375, 0.875, 0.1265], ["Si", 0.625, 0.125, 0.1265], ["Si", 0.875, 0.375, 0.1265], ["Si", 0.625, 0.625, 0.1265], ["Si", 0.875, 0.875, 0.1265], ["Si", 0.9988, 0.003, 0.0818], ["Si", 0.2484, 0.2501, 0.0838], ["Si", 0.0048, 0.4976, 0.0835], ["Si", 0.2518, 0.7476, 0.0823], ["Si", 0.5053, 0.9999, 0.0854], ["Si", 0.7496, 0.2457, 0.0825], ["Si", 0.5029, 0.5026, 0.083], ["Si", 0.7495, 0.7463, 0.0852], ["Si", 0.1276, 0.3732, 0.0385], ["Si", 0.3846, 0.129, 0.0448], ["Si", 0.1288, 0.8781, 0.0403], ["Si", 0.3816, 0.6254, 0.0379], ["Si", 0.6284, 0.3764, 0.0412], ["Si", 0.8688, 0.1218, 0.0359], ["Si", 0.6268, 0.8721, 0.0434], ["Si", 0.875, 0.6227, 0.0435], ["Si", 0.9762, 0.2718, 0.9965], ["Si", 0.2809, 0.9909, 0.0029], ["Si", 0.9825, 0.763, 0.0025], ["Si", 0.281, 0.475, 0.997], ["Si", 0.4863, 0.2684, 1.0], ["Si", 0.7671, 0.9589, 0.9962], ["Si", 0.4834, 0.7823, 0.9977], ["Si", 0.7731, 0.4815, 0.9994], ["O", 0.4166, 0.5532, 0.7706], ["Ho", 0.5957, 0.4753, 0.5118], ["O", 0.9139, 0.6763, 0.8486], ["O", 0.0516, 0.2743, 0.5844], ["Si", 0.5161, 0.1854, 0.8351], ["O", 0.955, 0.0559, 0.5514], ["Si", 0.6809, 0.5048, 0.9107], ["Si", 0.2537, 0.2308, 0.7269], ["Si", 0.8073, 0.5806, 0.565], ["O", 0.1815, 0.8559, 0.533], ["O", 0.8451, 0.965, 0.706], ["O", 0.7468, 0.1493, 0.7487], ["O", 0.759, 0.3676, 0.4547], ["O", 0.4418, 0.4153, 0.5506], ["Ho", 0.5123, 0.4735, 0.8302], ["O", 0.5239, 0.1448, 0.5864], ["Ho", 0.4523, 0.4599, 0.6964], ["O", 0.377, 0.8848, 0.9865], ["O", 0.6224, 0.3675, 0.9099], ["Ho", 0.2076, 0.856, 0.5983], ["O", 0.9863, 0.1113, 0.7529], ["O", 0.2451, 0.2098, 0.4694], ["O", 0.6906, 0.9591, 0.9518], ["O", 0.8133, 0.9745, 0.625], ["Si", 0.1947, 0.3014, 0.5904], ["O", 0.0945, 0.0388, 0.9037], ["Si", 0.1332, 0.6278, 0.9309], ["Si", 0.1547, 0.1477, 0.9312], ["Si", 0.3636, 0.5061, 0.5818], ["O", 0.2136, 0.1853, 0.7735], ["O", 0.6671, 0.6011, 0.8005], ["Si", 0.8674, 0.1039, 0.7227], ["Ho", 0.4242, 0.1821, 0.5196], ["O", 0.8178, 0.1914, 0.8268], ["Si", 0.8313, 0.8017, 0.8586], ["Ho", 0.9349, 0.1333, 0.6184], ["O", 0.5438, 0.9056, 0.8872], ["O", 0.0332, 0.2109, 0.9541], ["O", 0.5394, 0.6385, 0.6868], ["O", 0.8173, 0.4929, 0.8897], ["O", 0.2269, 0.4474, 0.588], ["O", 0.4404, 0.4905, 0.6257], ["O", 0.8868, 0.2024, 0.6848], ["Ho", 0.2048, 0.3248, 0.8433], ["O", 0.9073, 0.5878, 0.6028], ["O", 0.0643, 0.1714, 0.8317], ["Si", 0.6324, 0.8499, 0.9231], ["O", 0.3821, 0.3688, 0.9839], ["O", 0.1269, 0.6319, 0.4347], ["O", 0.2287, 0.7053, 0.8], ["Si", 0.8721, 0.3916, 0.4874], ["O", 0.2136, 0.7881, 0.714], ["Ho", 0.0861, 0.1722, 0.5159], ["Ho", 0.519, 0.7034, 0.6198], ["O", 0.2317, 0.5409, 0.9548], ["O", 0.2552, 0.2277, 0.5516], ["Si", 0.6383, 0.2222, 0.9202], ["O", 0.7908, 0.3738, 0.7655], ["O", 0.2434, 0.1039, 0.6996], ["Ho", 0.2878, 0.8634, 0.7701], ["O", 0.9071, 0.2584, 0.5039], ["O", 0.3837, 0.2942, 0.724], ["O", 0.0356, 0.02, 0.4706], ["Ho", 0.8072, 0.3932, 0.6971], ["O", 0.1248, 0.0285, 0.6301], ["O", 0.2528, 0.2418, 0.633], ["O", 0.7647, 0.5964, 0.7162], ["O", 0.0337, 0.6816, 0.9641], ["O", 0.6062, 0.2739, 0.8051], ["O", 0.5053, 0.8029, 0.813], ["Si", 0.9435, 0.5359, 0.869], ["O", 0.3142, 0.7866, 0.4533], ["O", 0.7072, 0.5438, 0.9589], ["O", 0.2422, 0.0804, 0.9647], ["O", 0.8815, 0.8642, 0.9859], ["O", 0.7748, 0.2363, 0.5926], ["O", 0.8102, 0.7157, 0.5424], ["Ho", 0.1394, 0.8822, 0.8643], ["O", 0.3817, 0.3737, 0.434], ["O", 0.5693, 0.747, 0.5253], ["O", 0.9831, 0.463, 0.465], ["O", 0.6337, 0.1484, 0.4387], ["Ho", 0.9109, 0.1175, 0.8786], ["O", 0.5685, 0.1597, 0.8808], ["O", 0.9095, 0.7725, 0.6612], ["Si", 0.6351, 0.7457, 0.7956], ["O", 0.1302, 0.9606, 0.794], ["O", 0.1862, 0.7381, 0.9046], ["O", 0.4009, 0.2772, 0.8352], ["Ho", 0.9783, 0.8779, 0.5244], ["O", 0.6712, 0.5415, 0.5809], ["Si", 0.8119, 0.8869, 0.664], ["Si", 0.4597, 0.0127, 0.5954], ["Ho", 0.3819, 0.8299, 0.5117], ["Ho", 0.6022, 0.3304, 0.6042], ["O", 0.3586, 0.0182, 0.6336], ["Si", 0.661, 0.699, 0.7064], ["Si", 0.2855, 0.5696, 0.795], ["O", 0.1467, 0.3256, 0.7104], ["O", 0.5555, 0.1981, 0.9619], ["Si", 0.0911, 0.1034, 0.7885], ["O", 0.821, 0.482, 0.5251], ["O", 0.7473, 0.8211, 0.8173], ["O", 0.7468, 0.7821, 0.8994], ["O", 0.3747, 0.9944, 0.5538], ["O", 0.8778, 0.3809, 0.984], ["O", 0.5551, 0.7589, 0.9533], ["O", 0.8909, 0.8685, 0.436], ["Si", 0.7479, 0.2443, 0.7884], ["O", 0.9241, 0.9147, 0.8626], ["O", 0.5368, 0.8909, 0.6019], ["Si", 0.1326, 0.4674, 0.7249], ["O", 0.3698, 0.6499, 0.5677], ["O", 0.9781, 0.4603, 0.828], ["O", 0.6295, 0.3754, 0.6705], ["O", 0.1837, 0.4772, 0.7724], ["O", 0.3326, 0.7394, 0.6456], ["O", 0.5334, 0.5465, 0.4559], ["O", 0.1146, 0.678, 0.6427], ["O", 0.5864, 0.5774, 0.8821], ["Si", 0.704, 0.7888, 0.5127], ["Si", 0.9798, 0.7081, 0.6237], ["O", 0.0115, 0.8033, 0.5874], ["O", 0.0574, 0.5329, 0.9006], ["Si", 0.4724, 0.9206, 0.844], ["O", 0.6314, 0.7817, 0.747], ["O", 0.5071, 0.0452, 0.8168], ["O", 0.3096, 0.5051, 0.8398], ["O", 0.3262, 0.9201, 0.8437], ["O", 0.6868, 0.8023, 0.6697], ["O", 0.2158, 0.2519, 0.9035], ["Ho", 0.8664, 0.5552, 0.78], ["Si", 0.2271, 0.6923, 0.6772], ["O", 0.7537, 0.9281, 0.515], ["Si", 0.2422, 0.0999, 0.6492], ["O", 0.4713, 0.012, 0.4753], ["O", 0.7771, 0.1796, 0.9225], ["O", 0.2349, 0.5483, 0.6961], ["Ho", 0.757, 0.133, 0.5361], ["O", 0.7335, 0.7239, 0.4674], ["O", 0.9899, 0.5047, 0.723], ["O", 0.6121, 0.2736, 0.5205]]}, "structure_after_r2scan": {"lattice_angstrom": [[10.88, 0.0, 0.0], [0.0, 10.88, 0.0], [0.0, 0.0, 32.244]], "sites_fractional": [["Si", 0.9873, 0.9774, 0.4247], ["Si", 0.2743, 0.2651, 0.4237], ["Si", 0.0261, 0.5243, 0.4203], ["Si", 0.229, 0.7282, 0.419], ["Si", 0.5232, 0.0372, 0.4255], ["Si", 0.7207, 0.2515, 0.4185], ["Si", 0.473, 0.479, 0.4197], ["Si", 0.7774, 0.7721, 0.4218], ["Si", 0.1298, 0.3741, 0.3819], ["Si", 0.3774, 0.1261, 0.38], ["Si", 0.1242, 0.8765, 0.3796], ["Si", 0.3693, 0.6219, 0.3784], ["Si", 0.6141, 0.3801, 0.3752], ["Si", 0.8768, 0.1311, 0.3853], ["Si", 0.6258, 0.8819, 0.3846], ["Si", 0.875, 0.6244, 0.3802], ["Si", 0.0009, 0.2502, 0.3396], ["Si", 0.2512, 0.0001, 0.338], ["Si", 0.9995, 0.7508, 0.3372], ["Si", 0.249, 0.497, 0.3364], ["Si", 0.4963, 0.2478, 0.3353], ["Si", 0.7514, 0.0038, 0.3398], ["Si", 0.5019, 0.7524, 0.3397], ["Si", 0.7506, 0.5013, 0.3371], ["Si", 0.125, 0.125, 0.2952], ["Si", 0.375, 0.375, 0.2952], ["Si", 0.125, 0.625, 0.2952], ["Si", 0.375, 0.875, 0.2952], ["Si", 0.625, 0.125, 0.2952], ["Si", 0.875, 0.375, 0.2952], ["Si", 0.625, 0.625, 0.2952], ["Si", 0.875, 0.875, 0.2952], ["Si", 0.0, 0.0, 0.2531], ["Si", 0.25, 0.25, 0.2531], ["Si", 0.0, 0.5, 0.2531], ["Si", 0.25, 0.75, 0.2531], ["Si", 0.5, 0.0, 0.2531], ["Si", 0.75, 0.25, 0.2531], ["Si", 0.5, 0.5, 0.2531], ["Si", 0.75, 0.75, 0.2531], ["Si", 0.125, 0.375, 0.2109], ["Si", 0.375, 0.125, 0.2109], ["Si", 0.125, 0.875, 0.2109], ["Si", 0.375, 0.625, 0.2109], ["Si", 0.625, 0.375, 0.2109], ["Si", 0.875, 0.125, 0.2109], ["Si", 0.625, 0.875, 0.2109], ["Si", 0.875, 0.625, 0.2109], ["Si", 0.0, 0.25, 0.1687], ["Si", 0.25, 0.0, 0.1687], ["Si", 0.0, 0.75, 0.1687], ["Si", 0.25, 0.5, 0.1687], ["Si", 0.5, 0.25, 0.1687], ["Si", 0.75, 0.0, 0.1687], ["Si", 0.5, 0.75, 0.1687], ["Si", 0.75, 0.5, 0.1687], ["Si", 0.125, 0.125, 0.1265], ["Si", 0.375, 0.375, 0.1265], ["Si", 0.125, 0.625, 0.1265], ["Si", 0.375, 0.875, 0.1265], ["Si", 0.625, 0.125, 0.1265], ["Si", 0.875, 0.375, 0.1265], ["Si", 0.625, 0.625, 0.1265], ["Si", 0.875, 0.875, 0.1265], ["Si", 0.9968, 0.0031, 0.0821], ["Si", 0.2481, 0.2507, 0.0839], ["Si", 0.0017, 0.4997, 0.0834], ["Si", 0.2494, 0.7493, 0.0828], ["Si", 0.5034, 0.002, 0.0858], ["Si", 0.749, 0.2451, 0.0834], ["Si", 0.501, 0.5034, 0.084], ["Si", 0.7484, 0.7469, 0.0852], ["Si", 0.125, 0.3741, 0.0393], ["Si", 0.3833, 0.1298, 0.0444], ["Si", 0.125, 0.8781, 0.0403], ["Si", 0.3781, 0.6256, 0.0394], ["Si", 0.6247, 0.3745, 0.0432], ["Si", 0.864, 0.1199, 0.0364], ["Si", 0.6232, 0.8726, 0.0443], ["Si", 0.8697, 0.6225, 0.0423], ["Si", 0.973, 0.2708, 0.9989], ["Si", 0.2786, 0.99, 0.0037], ["Si", 0.9772, 0.765, 0.0026], ["Si", 0.2768, 0.4777, 0.9985], ["Si", 0.4836, 0.2726, 0.0003], ["Si", 0.76, 0.9582, 0.9961], ["Si", 0.4795, 0.781, 0.0001], ["Si", 0.7662, 0.475, 0.0004], ["O", 0.4257, 0.5096, 0.7696], ["Ho", 0.5928, 0.449, 0.5148], ["O", 0.9138, 0.6735, 0.8515], ["O", 0.0422, 0.2576, 0.5835], ["Si", 0.5156, 0.1593, 0.8359], ["O", 0.9538, 0.0439, 0.551], ["Si", 0.674, 0.4972, 0.9097], ["Si", 0.2509, 0.1995, 0.7257], ["Si", 0.7947, 0.5698, 0.5646], ["O", 0.197, 0.8716, 0.5388], ["O", 0.841, 0.9455, 0.7052], ["O", 0.7442, 0.1301, 0.7486], ["O", 0.7502, 0.3552, 0.4572], ["O", 0.4385, 0.3878, 0.5533], ["Ho", 0.5171, 0.4498, 0.8343], ["O", 0.5188, 0.1313, 0.6123], ["Ho", 0.4587, 0.4317, 0.699], ["O", 0.3744, 0.8836, 0.9871], ["O", 0.6186, 0.3587, 0.8986], ["Ho", 0.205, 0.8254, 0.6018], ["O", 0.9818, 0.0922, 0.7522], ["O", 0.2374, 0.208, 0.4689], ["O", 0.6806, 0.9575, 0.9516], ["O", 0.8064, 0.9549, 0.6241], ["Si", 0.1854, 0.2795, 0.591], ["O", 0.0856, 0.0339, 0.9072], ["Si", 0.128, 0.6276, 0.9313], ["Si", 0.1487, 0.1453, 0.9331], ["Si", 0.3625, 0.4776, 0.5856], ["O", 0.2132, 0.1485, 0.7724], ["O", 0.6681, 0.5812, 0.8028], ["Si", 0.8631, 0.0842, 0.7217], ["Ho", 0.4134, 0.1832, 0.5145], ["O", 0.8187, 0.1765, 0.8266], ["Si", 0.826, 0.7948, 0.8605], ["Ho", 0.9257, 0.1138, 0.6171], ["O", 0.5271, 0.8859, 0.8885], ["O", 0.0315, 0.2105, 0.9568], ["O", 0.5383, 0.6155, 0.6885], ["O", 0.814, 0.493, 0.8923], ["O", 0.2236, 0.4237, 0.5907], ["O", 0.4377, 0.4575, 0.6295], ["O", 0.8824, 0.183, 0.684], ["Ho", 0.2093, 0.3002, 0.8412], ["O", 0.8941, 0.5699, 0.6026], ["O", 0.0651, 0.1474, 0.8316], ["Si", 0.6235, 0.8429, 0.9242], ["O", 0.3788, 0.3727, 0.9848], ["O", 0.1214, 0.6311, 0.4363], ["O", 0.2387, 0.6692, 0.7931], ["Si", 0.8686, 0.3851, 0.487], ["O", 0.1869, 0.7642, 0.7133], ["Ho", 0.0835, 0.1611, 0.5155], ["Ho", 0.5082, 0.68, 0.6226], ["O", 0.2281, 0.5468, 0.9567], ["O", 0.2494, 0.2062, 0.5526], ["Si", 0.6361, 0.2191, 0.9179], ["O", 0.7845, 0.3555, 0.7665], ["O", 0.2414, 0.0729, 0.6979], ["Ho", 0.2655, 0.8386, 0.7683], ["O", 0.9091, 0.2521, 0.503], ["O", 0.3791, 0.2658, 0.723], ["O", 0.0378, 0.0089, 0.4714], ["Ho", 0.8091, 0.3733, 0.699], ["O", 0.1008, 0.9985, 0.6329], ["O", 0.2303, 0.2148, 0.6342], ["O", 0.7655, 0.5747, 0.7167], ["O", 0.0292, 0.6871, 0.9636], ["O", 0.6028, 0.2489, 0.8056], ["O", 0.5017, 0.7768, 0.8139], ["Si", 0.9404, 0.5324, 0.8708], ["O", 0.3027, 0.7841, 0.457], ["O", 0.6885, 0.5192, 0.9593], ["O", 0.2419, 0.0796, 0.9651], ["O", 0.876, 0.866, 0.9855], ["O", 0.7699, 0.2139, 0.5904], ["O", 0.8, 0.7045, 0.5427], ["Ho", 0.1296, 0.8842, 0.8665], ["O", 0.384, 0.3642, 0.4368], ["O", 0.5635, 0.7623, 0.524], ["O", 0.9736, 0.4626, 0.4642], ["O", 0.6302, 0.1436, 0.4381], ["Ho", 0.907, 0.1108, 0.8799], ["O", 0.5719, 0.1378, 0.8816], ["O", 0.9101, 0.7573, 0.6589], ["Si", 0.6341, 0.7256, 0.7972], ["O", 0.112, 0.9329, 0.795], ["O", 0.179, 0.7349, 0.9029], ["O", 0.3988, 0.2482, 0.8372], ["Ho", 0.9844, 0.8714, 0.5247], ["O", 0.6582, 0.5315, 0.5799], ["Si", 0.8087, 0.8676, 0.6629], ["Si", 0.4598, 0.0028, 0.5993], ["Ho", 0.3883, 0.8518, 0.5096], ["Ho", 0.5991, 0.3037, 0.608], ["O", 0.3258, 0.9891, 0.6247], ["Si", 0.6607, 0.6769, 0.7071], ["Si", 0.2952, 0.5341, 0.7932], ["O", 0.1403, 0.2945, 0.712], ["O", 0.5538, 0.2129, 0.9602], ["Si", 0.0845, 0.0785, 0.7879], ["O", 0.8129, 0.4685, 0.5258], ["O", 0.7414, 0.8075, 0.8192], ["O", 0.7403, 0.7776, 0.9013], ["O", 0.4278, 0.016, 0.5501], ["O", 0.8749, 0.3792, 0.9855], ["O", 0.5532, 0.7521, 0.9564], ["O", 0.8903, 0.8648, 0.4363], ["Si", 0.7442, 0.2243, 0.7883], ["O", 0.9155, 0.9112, 0.8647], ["O", 0.514, 0.8686, 0.6071], ["Si", 0.1305, 0.4353, 0.7278], ["O", 0.3715, 0.6214, 0.5734], ["O", 0.9702, 0.4531, 0.8302], ["O", 0.6335, 0.3561, 0.6732], ["O", 0.1892, 0.4363, 0.7748], ["O", 0.3241, 0.7103, 0.6502], ["O", 0.5304, 0.5333, 0.4615], ["O", 0.1057, 0.6441, 0.6424], ["O", 0.5793, 0.574, 0.8826], ["Si", 0.7024, 0.7854, 0.512], ["Si", 0.9751, 0.6851, 0.622], ["O", 0.0154, 0.773, 0.5843], ["O", 0.0524, 0.5283, 0.903], ["Si", 0.4628, 0.8944, 0.8435], ["O", 0.6347, 0.7584, 0.7483], ["O", 0.5053, 0.0198, 0.8181], ["O", 0.3171, 0.48, 0.8396], ["O", 0.316, 0.8965, 0.8404], ["O", 0.6867, 0.7798, 0.6704], ["O", 0.2061, 0.2454, 0.9029], ["Ho", 0.8617, 0.5348, 0.7809], ["Si", 0.2125, 0.6627, 0.679], ["O", 0.7628, 0.9209, 0.5148], ["Si", 0.2213, 0.0715, 0.6479], ["O", 0.4579, 0.0131, 0.4703], ["O", 0.7766, 0.1837, 0.9228], ["O", 0.227, 0.5222, 0.6997], ["Ho", 0.7615, 0.1232, 0.5317], ["O", 0.7312, 0.7208, 0.4668], ["O", 0.989, 0.4768, 0.7275], ["O", 0.6044, 0.2495, 0.5231]]}, "definitions": "The barrier for holes is the channel's valence edge less the insulator's, and that for electrons is the insulator's conduction edge less the channel's. By our own rule, the glass's valence edge passes over one filled level for every 20 anions, which in oxides usually puts it 0.2 to 0.7 eV under the highest, and with nitrogen can put it further. Its conduction edge passes over up to as many empty levels that are spread over fewer than ten atoms.", "run_times": ["r²SCAN and HSE06 on the channel's crystal in our DFT code (8 atoms): 26 s on 16 vCPUs (Intel Xeon).", "melt, quench and vibrations of the glass with PET-MAD, 6 runs (112 atoms): 2,403 to 2,603 s each on 4 vCPUs (AMD EPYC).", "r²SCAN relaxation of the glass in our DFT code, 6 runs (112 atoms): 119 to 552 s each on 16 vCPUs (AMD EPYC, Intel Xeon).", "levels of the glass in our DFT code, once with HSE06 and twice with dielectric-dependent PBE0, 6 runs (112 atoms): 223 to 451 s each on 16 vCPUs (AMD EPYC, Intel Xeon).", "melt and quench of the insulator on the channel with PET-MAD, 10 runs (230 atoms): 1,124 to 1,231 s each on 16 vCPUs (AMD EPYC).", "r²SCAN relaxation of the stack in our DFT code, 10 runs (230 atoms): 161 to 408 s each on 16 vCPUs (AMD EPYC, Intel Xeon)."]}